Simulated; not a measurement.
{"material": "amorphous Be₀.₈Al₀.₂O₁.₁ on monolayer MoS₂", "family": "amorphous insulators on monolayer channels", "design": {"channel": "MoS2", "host": "Be", "guest": "Al", "share": 0.2, "nitrogen": 0}, "what": "one periodic stack of amorphous Be₀.₈Al₀.₂O₁.₁ and monolayer MoS₂, with two interfaces", "formula": "Al16Be64Mo12H8O92S24", "method": "A stack is periodic, with one perfect trigonal prismatic sheet of 12 formula units between the two faces of a film of the insulator. The film was melted and quenched alone by the learned potential PET-MAD, with every mass set to 25 u, and four hydrogens on each face, which extra anions balance (two H₂O in an oxide). Restraints kept it within 21 Å, the anions apart, and each hydrogen on an anion near its face. That potential, with D3's dispersion, laid the sheet on the film and set the stack's height. Then r²SCAN+rVV10 relaxed its atoms for up to about eight steps at Γ, and r²SCAN at one other k-point lined up the sheet and the film's middle by the potentials at their atoms. The insulator's edges are medians over 6 cells of the glass alone, which PET-MAD quenched and r²SCAN relaxed. They are from PBE0 with 1/ε∞ of exact exchange, in one snapshot of PET-MAD's zero-point and 300 K vibrations. The sheet is cut from the 2H crystal, as r²SCAN+rVV10 relaxes that. Its edges are the free sheet's in HSE06, each moved as spin–orbit coupling moves r²SCAN's. The code is our DFT code, but for the crystal, the spin–orbit shifts and the glass's ε∞, which are VASP's.", "check_against_measurements": {"summary": "This method failed its check, against 20 barriers for holes by photoemission on MoS₂ and WS₂ of one or more layers. A change of insulator was 1.31 eV off (root mean square), where 0.5 was allowed and predicting no change gives 1.28. The values were 1.0 eV off, and the worst, one each of TiO₂ and ZnO, 2.5 eV. Three changes of channel on silica were 0.95 eV off, against 0.57. Six conduction edges by internal photoemission were from 0.4 eV too low to 1.4 eV too high. These figures are from before hydrogen was tethered to the anions in the melt. The channel's gap, which the barrier for electrons subtracts, is unchecked, as are the density, the permittivity and the bonds.", "properties": {}}, "caveats": ["The barriers rest on the dipoles of the film's faces, which the potential and the assumed amount of hydrogen set, and the standard errors leave that out. The potential feels no long-range field, and nothing keeps a film unpolarised. So a stack's barriers are for the film's middle, between faces whose own can differ by 2 eV. An insulator that is grown on a sheet may meet it quite differently, and its screening of the sheet's gap isn't included.", "A stack has a gap if r²SCAN gives it over 0.3 eV at its one k-point. The others are averaged in, and the mean is unsound if they are the majority.", "By our own rule, a cell is partly crystallised if its cations' strongest Bragg peak is over half a perfect crystal's. Glassy ones have 0.15 to 0.4 of it, and some lie between.", "The hybrid's gaps of these glasses can miss those of real films by about 2 eV either way. Silica's is 9.9 eV against a measured 8.9 (Afanas'ev and Stesmans, 2000).", "The quick quench leaves defects in some films, such as molecules of water, or silicon with under four anions."], "this_stack": {"electron_barrier_ev": 4.509, "hole_barrier_ev": 1.404, "r2scan_gap_at_one_k_point_ev": 0.869}, "mean_of_all_stacks": {"electron_barrier_ev": 3.667, "hole_barrier_ev": 2.246, "percent_with_a_gap": 100.0}, "partly_crystallised": false, "strongest_bragg_peak_of_the_cations": 0.213, "closest_pair_across_without_hydrogen": {"atoms": "S–O", "angstrom": 2.61}, "hydrogens_on_no_anion": 0, "oxygens_with_two_or_more_hydrogens": 0, "quench_ps": 15.3, "structure_from_learned_potential": {"lattice_angstrom": [[11.0, 0.0, 0.0], [-5.5, 9.526, 0.0], [0.0, 0.0, 24.727]], "sites_fractional": [["Mo", 0.1685, 0.6648, 0.0574], ["S", 0.8378, 0.3353, 0.9939], ["S", 0.8354, 0.3331, 0.1198], ["Mo", 0.3363, 0.9994, 0.0568], ["S", 0.0012, 0.6677, 0.9962], ["S", 0.0025, 0.6654, 0.1212], ["Mo", 0.1688, 0.1669, 0.0579], ["S", 0.8346, 0.8331, 0.9966], ["S", 0.8342, 0.8329, 0.1215], ["Mo", 0.335, 0.4982, 0.0573], ["S", 0.0018, 0.1652, 0.9951], ["S", 0.0026, 0.1673, 0.1207], ["Mo", 0.5017, 0.8312, 0.0573], ["S", 0.1687, 0.4988, 0.9943], ["S", 0.1688, 0.4985, 0.1203], ["Mo", 0.5031, 0.3347, 0.0561], ["S", 0.1682, 0.9995, 0.9958], ["S", 0.1711, 0.0007, 0.1205], ["Mo", 0.6683, 0.665, 0.0581], ["S", 0.334, 0.3322, 0.9941], ["S", 0.337, 0.333, 0.12], ["Mo", 0.8357, 0.0001, 0.0583], ["S", 0.5023, 0.6646, 0.9945], ["S", 0.501, 0.6651, 0.1205], ["Mo", 0.6703, 0.1679, 0.0562], ["S", 0.3354, 0.831, 0.9943], ["S", 0.3351, 0.832, 0.1196], ["Mo", 0.8351, 0.4995, 0.0577], ["S", 0.5028, 0.167, 0.9932], ["S", 0.504, 0.1692, 0.1178], ["Mo", 0.0015, 0.833, 0.0591], ["S", 0.6709, 0.5015, 0.9942], ["S", 0.6683, 0.4984, 0.1205], ["Mo", 0.0023, 0.3326, 0.0573], ["S", 0.6697, 0.9986, 0.9945], ["S", 0.6675, 0.0005, 0.1199], ["O", 0.025, 0.8839, 0.3378], ["O", 0.2489, 0.162, 0.3694], ["Be", 0.4559, 0.123, 0.4845], ["Be", 0.1741, 0.1478, 0.6091], ["Be", 0.2513, 0.9823, 0.2323], ["Be", 0.8074, 0.4648, 0.5299], ["O", 0.0979, 0.6834, 0.3542], ["O", 0.2052, 0.0822, 0.2599], ["O", 0.8027, 0.8799, 0.5335], ["Al", 0.2744, 0.316, 0.3358], ["Be", 0.8976, 0.3496, 0.8241], ["Be", 0.5347, 0.5354, 0.2994], ["O", 0.4389, 0.3724, 0.3016], ["Al", 0.9237, 0.8845, 0.3949], ["O", 0.2829, 0.4187, 0.8419], ["Al", 0.8289, 0.9064, 0.7666], ["Be", 0.9349, 0.8412, 0.8311], ["O", 0.2705, 0.9078, 0.8749], ["Be", 0.6602, 0.0805, 0.7938], ["O", 0.4768, 0.7364, 0.383], ["Al", 0.9774, 0.8266, 0.6761], ["O", 0.5968, 0.7639, 0.664], ["O", 0.8264, 0.4442, 0.8374], ["Be", 0.0355, 0.7558, 0.3104], ["O", 0.4063, 0.8427, 0.6198], ["O", 0.9668, 0.6016, 0.5405], ["O", 0.8327, 0.1919, 0.4145], ["Be", 0.6371, 0.656, 0.8165], ["Be", 0.3952, 0.642, 0.7507], ["Be", 0.6952, 0.3237, 0.7187], ["O", 0.7682, 0.7923, 0.8229], ["Al", 0.3894, 0.05, 0.834], ["O", 0.9329, 0.3821, 0.2607], ["O", 0.6299, 0.5387, 0.6673], ["Be", 0.0648, 0.2191, 0.5236], ["Be", 0.4381, 0.4929, 0.8254], ["Be", 0.712, 0.6803, 0.3717], ["Be", 0.9893, 0.1399, 0.3359], ["O", 0.6245, 0.3918, 0.7536], ["O", 0.0777, 0.669, 0.8818], ["Al", 0.4612, 0.7144, 0.6161], ["Be", 0.4499, 0.7343, 0.323], ["Be", 0.9819, 0.2845, 0.2851], ["O", 0.0982, 0.1088, 0.5537], ["Be", 0.1506, 0.1045, 0.7863], ["Be", 0.1122, 0.8248, 0.8927], ["Be", 0.6273, 0.867, 0.401], ["O", 0.1135, 0.2674, 0.3019], ["Be", 0.0058, 0.5438, 0.2625], ["Be", 0.7196, 0.5744, 0.4419], ["Be", 0.1689, 0.3716, 0.7898], ["Be", 0.4818, 0.9599, 0.5719], ["O", 0.3154, 0.1349, 0.4818], ["Be", 0.9491, 0.6027, 0.8424], ["O", 0.8272, 0.4031, 0.6829], ["O", 0.0042, 0.8739, 0.8904], ["O", 0.3336, 0.5421, 0.4718], ["Be", 0.6866, 0.6968, 0.6763], ["Be", 0.2253, 0.7498, 0.8569], ["O", 0.689, 0.6132, 0.3115], ["Al", 0.7343, 0.9848, 0.5139], ["O", 0.4978, 0.9829, 0.8112], ["O", 0.1695, 0.6265, 0.2491], ["O", 0.9284, 0.6228, 0.276], ["O", 0.9605, 0.7227, 0.8061], ["O", 0.1869, 0.8625, 0.2754], ["O", 0.4591, 0.6253, 0.2834], ["O", 0.2447, 0.5153, 0.7381], ["O", 0.1149, 0.8765, 0.7219], ["Be", 0.9752, 0.1514, 0.6586], ["O", 0.8358, 0.3436, 0.5009], ["Al", 0.2058, 0.0083, 0.3289], ["Be", 0.3703, 0.641, 0.5179], ["Be", 0.6914, 0.5281, 0.6114], ["Al", 0.6485, 0.3984, 0.8229], ["O", 0.1185, 0.7301, 0.4515], ["O", 0.5229, 0.2269, 0.8573], ["O", 0.8968, 0.1412, 0.5047], ["O", 0.6167, 0.0298, 0.3664], ["O", 0.8651, 0.147, 0.3096], ["O", 0.3912, 0.9983, 0.704], ["O", 0.7584, 0.6679, 0.581], ["O", 0.132, 0.1963, 0.6597], ["Be", 0.5571, 0.1046, 0.6942], ["Al", 0.1534, 0.507, 0.5853], ["O", 0.2367, 0.6502, 0.54], ["Be", 0.0498, 0.7379, 0.7572], ["O", 0.9173, 0.2183, 0.698], ["Be", 0.7121, 0.3484, 0.4564], ["O", 0.4406, 0.7982, 0.7266], ["O", 0.6672, 0.1687, 0.2331], ["Al", 0.0007, 0.5702, 0.4084], ["O", 0.6425, 0.0294, 0.6703], ["O", 0.3921, 0.3004, 0.6917], ["O", 0.8481, 0.6938, 0.4097], ["O", 0.2812, 0.0727, 0.7875], ["Be", 0.7691, 0.3148, 0.2595], ["O", 0.5167, 0.6962, 0.5511], ["Be", 0.6079, 0.887, 0.7015], ["O", 0.4692, 0.1334, 0.3009], ["Be", 0.1232, 0.6898, 0.5184], ["O", 0.4982, 0.6206, 0.7855], ["Be", 0.1904, 0.4243, 0.4391], ["O", 0.5757, 0.2344, 0.6604], ["O", 0.6723, 0.1809, 0.7455], ["O", 0.125, 0.8534, 0.5366], ["O", 0.4081, 0.8373, 0.2987], ["O", 0.3055, 0.13, 0.6081], ["Be", 0.5309, 0.2979, 0.3], ["Be", 0.9112, 0.33, 0.6592], ["Be", 0.9324, 0.9798, 0.5781], ["O", 0.686, 0.3827, 0.2811], ["O", 0.2914, 0.4408, 0.3815], ["Be", 0.7725, 0.5453, 0.2912], ["O", 0.06, 0.9467, 0.4466], ["Be", 0.7655, 0.1194, 0.7154], ["Be", 0.775, 0.1298, 0.3577], ["O", 0.415, 0.0225, 0.5357], ["Be", 0.1415, 0.5603, 0.7735], ["Al", 0.4561, 0.9906, 0.34], ["O", 0.9613, 0.6708, 0.6489], ["O", 0.7906, 0.183, 0.8341], ["Be", 0.0836, 0.8421, 0.476], ["O", 0.5818, 0.5073, 0.8448], ["O", 0.3852, 0.0159, 0.2057], ["O", 0.6362, 0.0008, 0.5655], ["Be", 0.9732, 0.5525, 0.6814], ["O", 0.3002, 0.9455, 0.3756], ["Al", 0.1822, 0.1314, 0.4387], ["Be", 0.4091, 0.8395, 0.7839], ["Be", 0.5441, 0.4147, 0.7057], ["O", 0.5903, 0.5695, 0.4122], ["O", 0.9813, 0.0779, 0.3917], ["Be", 0.2028, 0.5092, 0.6782], ["O", 0.8248, 0.8043, 0.7096], ["O", 0.7452, 0.8398, 0.3796], ["Be", 0.2607, 0.7758, 0.2743], ["O", 0.0645, 0.3465, 0.5545], ["O", 0.8302, 0.4253, 0.4067], ["O", 0.0644, 0.4543, 0.4295], ["Be", 0.5043, 0.1009, 0.2413], ["Al", 0.2594, 0.0381, 0.5453], ["Be", 0.2659, 0.9907, 0.7336], ["O", 0.0516, 0.4137, 0.8072], ["O", 0.7158, 0.4196, 0.5849], ["Be", 0.9504, 0.1607, 0.4403], ["Be", 0.4229, 0.2126, 0.6497], ["O", 0.6353, 0.9461, 0.4554], ["Be", 0.3927, 0.872, 0.6788], ["Be", 0.1918, 0.7977, 0.3948], ["Al", 0.4377, 0.5757, 0.415], ["O", 0.06, 0.6126, 0.7377], ["O", 0.5886, 0.1834, 0.4498], ["Be", 0.8992, 0.3475, 0.44], ["O", 0.7196, 0.9773, 0.7544], ["O", 0.1284, 0.2563, 0.4605], ["Be", 0.655, 0.0915, 0.4313], ["O", 0.707, 0.4738, 0.4846], ["Be", 0.6858, 0.7376, 0.5529], ["O", 0.8163, 0.2504, 0.6048], ["O", 0.1847, 0.2492, 0.7642], ["O", 0.3056, 0.5531, 0.6299], ["O", 0.991, 0.8962, 0.6127], ["O", 0.2788, 0.71, 0.8079], ["Be", 0.7413, 0.0771, 0.614], ["Be", 0.8938, 0.2783, 0.5433], ["Be", 0.2406, 0.2608, 0.7055], ["Be", 0.7224, 0.3195, 0.6243], ["Al", 0.9504, 0.7282, 0.5806], ["O", 0.8712, 0.0492, 0.618], ["O", 0.0626, 0.479, 0.6493], ["O", 0.9974, 0.9891, 0.795], ["H", 0.21, 0.5691, 0.241], ["H", 0.2309, 0.1745, 0.2476], ["H", 0.4836, 0.6629, 0.2474], ["H", 0.7018, 0.1215, 0.2107], ["H", 0.9544, 0.8822, 0.9208], ["H", 0.2569, 0.4563, 0.872], ["H", 0.8293, 0.1369, 0.8549], ["H", 0.5423, 0.2292, 0.8958]]}, "structure_after_r2scan": {"lattice_angstrom": [[11.0, 0.0, 0.0], [-5.5, 9.526, 0.0], [0.0, 0.0, 24.727]], "sites_fractional": [["Mo", 0.1775, 0.6699, 0.0602], ["S", 0.8458, 0.3389, 0.9965], ["S", 0.8437, 0.3364, 0.123], ["Mo", 0.3455, 0.0034, 0.0596], ["S", 0.0098, 0.6716, 0.9988], ["S", 0.0111, 0.6693, 0.1244], ["Mo", 0.1776, 0.1705, 0.0607], ["S", 0.8431, 0.8368, 0.9992], ["S", 0.8431, 0.8369, 0.1247], ["Mo", 0.3437, 0.5032, 0.0602], ["S", 0.0107, 0.1696, 0.9974], ["S", 0.0112, 0.1713, 0.124], ["Mo", 0.5105, 0.8363, 0.0602], ["S", 0.1774, 0.5036, 0.9968], ["S", 0.1773, 0.5032, 0.1234], ["Mo", 0.5114, 0.3378, 0.0589], ["S", 0.1772, 0.0033, 0.9981], ["S", 0.1802, 0.004, 0.1235], ["Mo", 0.6767, 0.6695, 0.0611], ["S", 0.3425, 0.3365, 0.9967], ["S", 0.3456, 0.3372, 0.1233], ["Mo", 0.8442, 0.0043, 0.0611], ["S", 0.5109, 0.6696, 0.9973], ["S", 0.5095, 0.6696, 0.1239], ["Mo", 0.6785, 0.1713, 0.059], ["S", 0.3444, 0.8353, 0.9968], ["S", 0.344, 0.8366, 0.1228], ["Mo", 0.8438, 0.5037, 0.0606], ["S", 0.5115, 0.1706, 0.9956], ["S", 0.513, 0.1726, 0.121], ["Mo", 0.0106, 0.837, 0.0619], ["S", 0.6789, 0.5056, 0.9967], ["S", 0.6762, 0.502, 0.1237], ["Mo", 0.011, 0.3371, 0.0601], ["S", 0.6782, 0.0028, 0.9969], ["S", 0.6765, 0.0046, 0.1233], ["O", 0.0205, 0.8854, 0.3353], ["O", 0.2441, 0.1616, 0.3689], ["Be", 0.4535, 0.121, 0.484], ["Be", 0.1728, 0.15, 0.6079], ["Be", 0.2547, 0.9855, 0.2328], ["Be", 0.803, 0.464, 0.5287], ["O", 0.0946, 0.684, 0.3525], ["O", 0.21, 0.0878, 0.2591], ["O", 0.8015, 0.879, 0.5324], ["Al", 0.2692, 0.315, 0.3353], ["Be", 0.8979, 0.3491, 0.8227], ["Be", 0.5277, 0.5342, 0.2977], ["O", 0.4324, 0.3706, 0.2995], ["Al", 0.9192, 0.8834, 0.3933], ["O", 0.2845, 0.4216, 0.841], ["Al", 0.8284, 0.9053, 0.7658], ["Be", 0.9354, 0.8425, 0.8311], ["O", 0.2687, 0.9076, 0.8759], ["Be", 0.6585, 0.0797, 0.7938], ["O", 0.4726, 0.735, 0.3831], ["Al", 0.9774, 0.8268, 0.675], ["O", 0.5948, 0.7627, 0.6636], ["O", 0.8265, 0.4439, 0.8365], ["Be", 0.0305, 0.7567, 0.3087], ["O", 0.4044, 0.8412, 0.6196], ["O", 0.9631, 0.6002, 0.5395], ["O", 0.8306, 0.1921, 0.4124], ["Be", 0.638, 0.6536, 0.8151], ["Be", 0.3999, 0.6397, 0.7464], ["Be", 0.6946, 0.3232, 0.7183], ["O", 0.7684, 0.7904, 0.8222], ["Al", 0.3884, 0.048, 0.8339], ["O", 0.9295, 0.3826, 0.2635], ["O", 0.6278, 0.5379, 0.6669], ["Be", 0.0613, 0.2181, 0.5224], ["Be", 0.4389, 0.4913, 0.8233], ["Be", 0.7069, 0.6786, 0.3698], ["Be", 0.9841, 0.1338, 0.3336], ["O", 0.6226, 0.3905, 0.753], ["O", 0.0759, 0.6677, 0.8837], ["Al", 0.4597, 0.7132, 0.6152], ["Be", 0.4448, 0.734, 0.3233], ["Be", 0.9778, 0.2822, 0.2853], ["O", 0.0962, 0.1094, 0.5526], ["Be", 0.1499, 0.1043, 0.7864], ["Be", 0.1091, 0.8244, 0.8914], ["Be", 0.624, 0.8642, 0.4006], ["O", 0.1079, 0.2661, 0.3018], ["Be", 0.0037, 0.5444, 0.2644], ["Be", 0.7155, 0.5703, 0.4392], ["Be", 0.1689, 0.372, 0.789], ["Be", 0.4801, 0.9582, 0.5716], ["O", 0.3136, 0.1334, 0.4811], ["Be", 0.9499, 0.6017, 0.8426], ["O", 0.8262, 0.4034, 0.6827], ["O", 0.0033, 0.8767, 0.8915], ["O", 0.3303, 0.5389, 0.4713], ["Be", 0.6858, 0.6963, 0.6756], ["Be", 0.2235, 0.7493, 0.8581], ["O", 0.6827, 0.6123, 0.309], ["Al", 0.7319, 0.9832, 0.5132], ["O", 0.4967, 0.9798, 0.8117], ["O", 0.1673, 0.6242, 0.2501], ["O", 0.9242, 0.6237, 0.2741], ["O", 0.9662, 0.7257, 0.8073], ["O", 0.1836, 0.8624, 0.2738], ["O", 0.4521, 0.6247, 0.2829], ["O", 0.246, 0.5163, 0.7368], ["O", 0.1135, 0.8781, 0.7215], ["Be", 0.9731, 0.1511, 0.6582], ["O", 0.8318, 0.3423, 0.4992], ["Al", 0.2018, 0.009, 0.3282], ["Be", 0.3677, 0.6393, 0.517], ["Be", 0.6878, 0.5267, 0.6105], ["Al", 0.6482, 0.3972, 0.8221], ["O", 0.1143, 0.7284, 0.4502], ["O", 0.5251, 0.2252, 0.8563], ["O", 0.8935, 0.14, 0.5031], ["O", 0.6143, 0.0282, 0.3653], ["O", 0.8583, 0.1391, 0.3065], ["O", 0.3895, 0.9962, 0.704], ["O", 0.7565, 0.6675, 0.5808], ["O", 0.1305, 0.198, 0.6589], ["Be", 0.5544, 0.1033, 0.6935], ["Al", 0.1514, 0.5059, 0.5842], ["O", 0.2344, 0.6496, 0.5391], ["Be", 0.0508, 0.7393, 0.7568], ["O", 0.915, 0.2181, 0.6974], ["Be", 0.7086, 0.3466, 0.4553], ["O", 0.4391, 0.7964, 0.7265], ["O", 0.672, 0.1632, 0.2362], ["Al", 0.9976, 0.569, 0.4068], ["O", 0.6411, 0.029, 0.6699], ["O", 0.3904, 0.2999, 0.6912], ["O", 0.8436, 0.6921, 0.4071], ["O", 0.2802, 0.0719, 0.7878], ["Be", 0.7664, 0.3149, 0.2604], ["O", 0.515, 0.696, 0.55], ["Be", 0.6076, 0.887, 0.7008], ["O", 0.469, 0.1345, 0.3015], ["Be", 0.1199, 0.6879, 0.5174], ["O", 0.5006, 0.6175, 0.7826], ["Be", 0.1862, 0.4228, 0.438], ["O", 0.5735, 0.233, 0.6595], ["O", 0.6702, 0.1798, 0.7454], ["O", 0.1222, 0.853, 0.5354], ["O", 0.404, 0.8384, 0.2995], ["O", 0.3031, 0.13, 0.6073], ["Be", 0.5271, 0.2985, 0.2985], ["Be", 0.9093, 0.3299, 0.6585], ["Be", 0.9304, 0.979, 0.5774], ["O", 0.6801, 0.3833, 0.2768], ["O", 0.2881, 0.4418, 0.38], ["Be", 0.7671, 0.546, 0.2882], ["O", 0.0569, 0.9454, 0.4448], ["Be", 0.7634, 0.1185, 0.715], ["Be", 0.7726, 0.1247, 0.3565], ["O", 0.4131, 0.0207, 0.5353], ["Be", 0.1432, 0.5629, 0.7729], ["Al", 0.4524, 0.9914, 0.3413], ["O", 0.9623, 0.6714, 0.6482], ["O", 0.7925, 0.1826, 0.8336], ["Be", 0.079, 0.8406, 0.475], ["O", 0.5816, 0.5058, 0.8442], ["O", 0.3896, 0.0204, 0.2065], ["O", 0.6348, 0.0, 0.5649], ["Be", 0.9728, 0.5527, 0.6809], ["O", 0.2946, 0.9455, 0.3751], ["Al", 0.1807, 0.1303, 0.4385], ["Be", 0.4074, 0.8359, 0.7841], ["Be", 0.5423, 0.4143, 0.7054], ["O", 0.5856, 0.5666, 0.4099], ["O", 0.9736, 0.0749, 0.3899], ["Be", 0.2014, 0.5068, 0.677], ["O", 0.8243, 0.8031, 0.7089], ["O", 0.7406, 0.8379, 0.3776], ["Be", 0.255, 0.7735, 0.2761], ["O", 0.0618, 0.3466, 0.5528], ["O", 0.8268, 0.4252, 0.405], ["O", 0.0611, 0.4536, 0.4281], ["Be", 0.5085, 0.0999, 0.2431], ["Al", 0.2579, 0.0372, 0.5448], ["Be", 0.2653, 0.991, 0.7335], ["O", 0.0525, 0.4147, 0.8063], ["O", 0.7121, 0.4184, 0.5839], ["Be", 0.9468, 0.1585, 0.4387], ["Be", 0.4215, 0.2132, 0.6486], ["O", 0.6341, 0.9458, 0.4544], ["Be", 0.3899, 0.8696, 0.6786], ["Be", 0.1877, 0.797, 0.394], ["Al", 0.4337, 0.5736, 0.4144], ["O", 0.0601, 0.6136, 0.7371], ["O", 0.5849, 0.1808, 0.4483], ["Be", 0.896, 0.3468, 0.4383], ["O", 0.7184, 0.9758, 0.7539], ["O", 0.1253, 0.2543, 0.4588], ["Be", 0.6537, 0.0911, 0.4302], ["O", 0.7014, 0.4712, 0.4831], ["Be", 0.684, 0.7366, 0.5519], ["O", 0.8144, 0.2505, 0.604], ["O", 0.1835, 0.2485, 0.7638], ["O", 0.3042, 0.5512, 0.6286], ["O", 0.9891, 0.8954, 0.6118], ["O", 0.2746, 0.7099, 0.8084], ["Be", 0.74, 0.077, 0.6135], ["Be", 0.891, 0.2784, 0.5418], ["Be", 0.239, 0.2607, 0.7049], ["Be", 0.7195, 0.3184, 0.623], ["Al", 0.9486, 0.7275, 0.5798], ["O", 0.8692, 0.0481, 0.6177], ["O", 0.0615, 0.4783, 0.6485], ["O", 0.9962, 0.9896, 0.7953], ["H", 0.2081, 0.5647, 0.2487], ["H", 0.2605, 0.1852, 0.249], ["H", 0.4771, 0.664, 0.2471], ["H", 0.713, 0.1039, 0.24], ["H", 0.9415, 0.8659, 0.921], ["H", 0.2606, 0.4684, 0.8683], ["H", 0.841, 0.1372, 0.8479], ["H", 0.5542, 0.225, 0.8933]]}, "definitions": "The barrier for holes is the channel's valence edge less the insulator's, and that for electrons is the insulator's conduction edge less the channel's. By our own rule, the glass's valence edge passes over one filled level for every 20 anions, which in oxides usually puts it 0.2 to 0.7 eV under the highest, and with nitrogen can put it further. Its conduction edge passes over up to as many empty levels that are spread over fewer than ten atoms.", "run_times": ["r²SCAN and HSE06 on the channel in our DFT code, 2 runs (3 to 12 atoms): 8 to 30 s each on 16 vCPUs (AMD EPYC, Intel Xeon).", "melt, quench and vibrations of the glass with PET-MAD, 6 runs (147 atoms): 2,526 to 6,368 s each on 4 vCPUs (AMD EPYC).", "r²SCAN relaxation of the glass in our DFT code, 6 runs (147 atoms): 114 to 233 s each on 16 vCPUs (AMD EPYC).", "levels of the glass in our DFT code, once with HSE06 and twice with dielectric-dependent PBE0, 6 runs (147 atoms): 139 to 283 s each on 16 vCPUs (AMD EPYC, Intel Xeon).", "melt and quench of the film with PET-MAD, 16 runs (180 atoms): 2,249 to 5,730 s each on 4 vCPUs (AMD EPYC, Intel Xeon).", "relaxation of the sheet on the film with PET-MAD and D3, 16 runs (216 atoms): 363 to 1,248 s each on 4 vCPUs (AMD EPYC).", "r²SCAN+rVV10 relaxation of the stack in our DFT code, 16 runs (216 atoms): 49 to 238 s each on 16 vCPUs (AMD EPYC, Intel Xeon)."]}